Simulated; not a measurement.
{"formula": "Ag2Ga2Se3S", "space_group": "C2", "property": "surface energy and band edges", "of": {"face": "(2 0 -1)", "terminations": ["Se, with Ga at 0.46 Å beneath it as cut", "Ag, with S at 0.51 Å beneath it as cut"]}, "method": {"name": "r²SCAN on a slab, with HSE06 for the band edges that are marked so", "program": "dft", "known_error": "In our tests on ten faces, ionisation energies were on average 0.4 eV off in HSE06 and 0.8 in r²SCAN, and up to 1.1 and 1.7 too low (MgO), and seven faces' affinities 0.3 and 0.4 eV off on average, and up to 0.9 and 1.2; the surface energy is untested."}, "notes": ["The cut breaks 8.1 Ag–Se (2.63 to 2.71 Å) and 2.7 Ga–S (2.31 Å) bonds per nm², for the two new faces together.", "The slab's two sides differ, so its energy and stress are their means, and any pair of numbers is in the order of the terminations.", "The slab is bare and stoichiometric. A learned potential (PET-OMat) chose its cut and starting positions, from which r²SCAN relaxed it, with its middle held. A reconstruction may have been missed.", "The remaining notes are on the crystal's structure and ground state.", "r²SCAN puts Cu's and Ag's filled d levels too high, so such a compound's gap is typically 0.6 to 1.1 eV too narrow, and can close."], "values": {"mean_surface_energy_J_per_m2": 0.39, "ionisation_energy_eV": [5.83, 5.6], "electron_affinity_eV": [4.76, 4.53], "ionisation_energy_hse06_eV": [6.22, 5.97], "electron_affinity_hse06_eV": [4.57, 4.32], "mean_tensile_surface_stress_averaged_over_directions_N_per_m": -0.1, "outer_atoms_move_out_from_slab_middle_A": [{"Se": -0.07}, {"Ag": -0.73}]}, "structure": {"cell": {"a": 12.29, "b": 6.011, "c": 5.883, "beta": 118.43}, "sites": [["Ag", "4c", 0.1139, 0, 0.8276], ["Ga", "4c", 0.1246, 0.4961, 0.3764], ["Se", "2a", 0, 0.7206, 0], ["Se", "4c", 0.2429, 0.2359, 0.2699], ["S", "2b", 0, 0.3002, 0.5]], "relaxed_in": "r²SCAN", "starting_structure": "a calculated one from the Materials Project", "slab": {"atoms": 32, "thickness_A": 20.6, "surface_cell": {"a": 6.01, "b": 6.85, "gamma": 116.0}}}, "ground_state": {"method": "r²SCAN", "program": "dft", "energy_above_hull_meV_per_atom": 2, "magnetic_order": "none"}, "run_times": {"this_property": ["The learned potential PET-OMat, first guess at the structure, which DFT may not use (8 atoms): 14 s on 4 vCPUs (AMD EPYC).", "The learned potential PET-OMat, screening and relaxations of candidate slabs, 3 runs (at most 128 atoms): from 44 s (1 face) to 6.5 min (15 faces) on 16 vCPUs (AMD EPYC), summing to 8.1 min.", "r²SCAN single point, 12 runs (12 k-points, cell with vacuum): from 18 s (24 atoms) to 29 s (32 atoms) on 16 vCPUs (AMD EPYC), summing to 4.5 min.", "r²SCAN single point, 7 runs: from 13 s (8 atoms, 60 k-points) to 38 s (24 atoms, 6 k-points, cell with vacuum) on 4 vCPUs (AMD EPYC), summing to 2.7 min.", "r²SCAN relaxation in a fixed cell, 8 runs (9 k-points, cell with vacuum): from 26 s (32 atoms, 6 steps) to 49 s (32 atoms, 5 steps) on 16 vCPUs (AMD EPYC), summing to 4.5 min.", "r²SCAN single point with band energies, 4 runs (32 atoms, 12 k-points, cell with vacuum): from 57 s to 77 s (both of those: bands at 29 k-points) on 16 vCPUs (AMD EPYC), summing to 4.1 min.", "r²SCAN single point with band energies, 2 runs (8 atoms, bands at 1 k-point): 10 s (42 k-points) and 11 s (75 k-points) on 4 vCPUs (AMD EPYC).", "HSE06 single point with band energies (8 atoms, 75 k-points, bands at 1 k-point): 34 s on 16 vCPUs (AMD EPYC).", "HSE06 single point, 4 runs (24 atoms, cell with vacuum): from 5.2 min (4 k-points) to 7.1 min (6 k-points) on 16 vCPUs (AMD EPYC), summing to 25 min.", "Together these used 13 vCPU-hours.", "These runs were for 4 cuts of its faces together."]}}